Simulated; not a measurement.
{"conductor": "Al3Sc (L12)", "boundary": "Σ9 (111)/(-1-15)[1-10] asymmetric tilt boundary", "disorientation_deg": 38.9, "series": ["The resistance of grain boundaries in Al3Sc (L12): the misorientation of the (114) twin, on other planes through [1-10]", "The resistance of the Σ9 (111)/(-1-15)[1-10] asymmetric tilt boundary in cubic conductors"], "method": "Landauer transmission at zero bias between two semi-infinite perfect crystals, from plane-wave PAW DFT in our DFT code, in r²SCAN, PBEsol and LAK (the meta-GGA of Lebeda, Aschebrock and Kümmel), all on one structure. The junction's potential comes from a slab of 256 atoms, with about 15 Å or more of each crystal, k-points that span 57 Å or more, Fermi–Dirac occupations at 300 K and no search for lower electronic states. Each crystal's potential comes from a bulk run of its own. The plane waves fade out smoothly around 330 eV in r²SCAN, 300 eV in PBEsol and 570 eV in LAK. The conductance per area, G, is averaged over the electrons' energies at 300 K, with the atoms at rest, and is summed over 311 inequivalent k-points in r²SCAN, which the program refined. With G₁ and G₂ the perfect crystals' ballistic conductances, the specific resistance is 1/G − (1/G₁ + 1/G₂)/2, a formula that takes the arriving electrons' directions to be randomised. 1 fΩ m² is 10⁻¹⁵ Ω m². In r²SCAN, PBEsol and LAK we left out the program's second self-consistent run, at 300 K and on refined k-points.", "structure_found_by": "The clean boundary is flat, ordered and at 0 K. 769 trials on interatomic potentials, ranked by the learned potential PET-MAD, proposed its forms, at the crystal's own composition. r²SCAN relaxed the best in a periodic bicrystal, whose boundaries are about 15 Å apart, and this is the lowest that ended soundly, or the simplest that ties with it. It was then set between two perfect crystals at r²SCAN's lattice, which were held at the offset of that bicrystal's grains, and r²SCAN relaxed the 22 Å between them again, in a slab with about 7 Å or more of each.", "tests": "On 15 ordered grain boundaries in 11 conductors, 25 Å of each crystal in the slab changed the resistance by at most 0.5%. Relaxing a region about 10 Å thicker around each of those boundaries changed its resistance by at most 2%. As a second code, SIESTA with TBtrans repeated 200 of our smaller ordered boundaries in PBEsol, on the same structures and by the same formula. Of those, 95 had a guest, and 183 were drawn at random. It gave no result on 2 more. Our DFT code's whole resistance differed from SIESTA's by a median 1.3%, and by at most 20%.", "lab_check": "We found no usable measurement of the resistance of a boundary or fault in such a compound. On elemental metals' clean boundaries this method missed its lab check, as in earlier studies, since real polycrystals resisted up to several times as much.", "results": {"r²SCAN": {"specific_resistance_fOhm_m2": 2.03, "conductance_per_fOhm_m2": 0.2625, "perfect_crystal's_ballistic_conductance_per_fOhm_m2": {"lower grain": 0.544, "upper grain": 0.578}, "percent_of_channels_reflected": {"lower grain": 51.8, "upper grain": 54.6}, "percent_that_must_reflect_for_want_of_a_channel_at_the_same_wavevector_of_this_cell": {"lower grain": 8.0, "upper grain": 14.0}, "program's_estimate_of_the_k_sum's_error_in_the_conductance_percent": 0.6}, "PBEsol": {"specific_resistance_fOhm_m2": 1.97, "conductance_per_fOhm_m2": 0.2672, "perfect_crystal's_ballistic_conductance_per_fOhm_m2": {"lower grain": 0.546, "upper grain": 0.581}, "percent_of_channels_reflected": {"lower grain": 51.1, "upper grain": 54.0}, "percent_that_must_reflect_for_want_of_a_channel_at_the_same_wavevector_of_this_cell": {"lower grain": 8.0, "upper grain": 14.0}, "program's_estimate_of_the_k_sum's_error_in_the_conductance_percent": 0.6}, "LAK": {"specific_resistance_fOhm_m2": 2.05, "conductance_per_fOhm_m2": 0.2605, "perfect_crystal's_ballistic_conductance_per_fOhm_m2": {"lower grain": 0.544, "upper grain": 0.577}, "percent_of_channels_reflected": {"lower grain": 52.1, "upper grain": 54.8}, "percent_that_must_reflect_for_want_of_a_channel_at_the_same_wavevector_of_this_cell": {"lower grain": 8.0, "upper grain": 13.0}, "program's_estimate_of_the_k_sum's_error_in_the_conductance_percent": 0.6}}, "range_across_methods_as_percent_of_their_mean": 4.2, "resistivity_that_one_such_boundary_across_a_line_every_10_nm_would_add_uOhm_cm": {"r²SCAN": 20.3, "PBEsol": 19.7, "LAK": 20.5}, "copper_calculated_likewise": {"boundary": "Σ5 (210)[001] symmetric tilt boundary", "specific_resistance_fOhm_m2": {"r²SCAN": 0.142, "PBEsol": 0.14, "LAK": 0.146}, "this_boundary's_over_that": {"r²SCAN": 14, "PBEsol": 14, "LAK": 14}}, "the_boundary": {"about": "In r²SCAN, for the clean boundary in the periodic bicrystal. A bond joins unlike atoms within 3.61 Å. An atom is disturbed if its neighbours lie, as a root mean square, over a tenth of the shortest bond from their places in either grain.", "lattice_constants_A": [4.087, 4.087, 4.087], "energy_J_m2": 0.876, "excess_volume_A3_per_A2": 0.38, "repeat's_area_A2": 86.8, "the_boundary's_plane_is": "no mirror or glide plane", "disturbed_atoms_per_nm2": 27.7, "net_bonds_missing_per_nm2": 9.2, "shortest_distances_A": {"bicrystal": {"Al–Al": 2.68, "Al–Sc": 2.77, "Sc–Sc": 3.06}, "bulk": {"Al–Al": 2.89, "Al–Sc": 2.89, "Sc–Sc": 4.09}}}, "its_electrons": {"method": "r²SCAN", "percent_reflected_at_0.15_eV_below_the_Fermi_level_at_it_and_0.15_eV_above": [53, 53, 54], "least_and_most_Bader_charge_e": {"between_the_crystals": {"Al": [-0.61, -0.26], "Sc": [1.24, 1.33]}, "in_the_lower_crystal": {"Al": -0.42, "Sc": 1.27}}}, "structure": {"repeat_in_the_plane_A": [[5.7793, 0.0, 0.0], [2.8897, 15.0152, 0.0]], "lower_crystal": {"fills_the_heights_below_A": 3.219, "vectors_A": [[-2.8897, 5.0051, 0.0], [-5.7793, 0.0, 0.0], [-2.8897, 1.6684, 2.3594]], "atoms_A": [["Sc", 4.335, 15.849, 4.398], ["Al", 2.89, 15.015, 6.758], ["Al", 5.779, 15.015, 6.758], ["Al", 4.335, 17.518, 6.758]]}, "atoms_between_A": [["Al", 5.778, 13.343, 4.401], ["Al", 2.891, 13.343, 4.401], ["Al", 4.335, 0.834, 4.395], ["Al", 5.778, 3.336, 4.393], ["Al", 2.891, 3.336, 4.393], ["Al", 1.445, 5.844, 4.397], ["Al", 2.89, 8.344, 4.403], ["Al", 5.779, 8.344, 4.403], ["Al", 4.335, 10.843, 4.402], ["Sc", 1.445, 0.831, 4.408], ["Sc", 4.335, 5.842, 4.4], ["Sc", 7.224, 10.844, 4.413], ["Al", 5.778, 5.008, 6.748], ["Al", 2.891, 5.008, 6.748], ["Sc", 4.335, 2.502, 6.745], ["Al", 1.445, 2.497, 6.755], ["Al", 0.0, -0.001, 6.764], ["Al", 2.89, -0.001, 6.764], ["Al", 4.335, 7.511, 6.763], ["Sc", 1.445, 7.512, 6.769], ["Al", 7.224, 12.503, 6.775], ["Sc", 4.335, 12.507, 6.765], ["Al", 2.891, 10.009, 6.774], ["Al", 5.778, 10.009, 6.774], ["Al", 4.335, 4.164, 9.089], ["Sc", 1.445, 4.184, 9.1], ["Al", 5.779, 1.663, 9.122], ["Al", 2.89, 1.663, 9.122], ["Al", 2.881, 6.678, 9.126], ["Al", 5.788, 6.678, 9.126], ["Sc", 7.224, 14.173, 9.121], ["Al", 4.335, 14.187, 9.126], ["Sc", 4.335, 9.164, 9.146], ["Al", 2.896, 11.675, 9.148], ["Al", 5.773, 11.675, 9.148], ["Al", 7.224, 9.173, 9.166], ["Al", 2.88, 3.332, 11.414], ["Al", 5.789, 3.332, 11.414], ["Sc", 4.335, 5.805, 11.45], ["Al", 4.335, 0.812, 11.457], ["Al", 2.919, 13.355, 11.466], ["Al", 5.75, 13.355, 11.466], ["Al", 4.335, 10.822, 11.492], ["Al", 1.445, 5.844, 11.514], ["Al", 2.887, 8.306, 11.547], ["Al", 5.782, 8.306, 11.547], ["Sc", 7.224, 10.877, 11.562], ["Sc", 1.445, 0.83, 11.576], ["Sc", 4.335, 2.531, 13.679], ["Al", 1.445, 2.587, 13.762], ["Sc", 4.335, 12.52, 13.777], ["Al", 7.224, 12.891, 13.789], ["Al", 2.994, 9.891, 13.797], ["Al", 5.675, 9.891, 13.797], ["Al", 2.9, 5.039, 13.823], ["Al", 5.769, 5.039, 13.823], ["Al", 4.335, 7.443, 13.992], ["Sc", 1.445, 7.516, 14.059], ["Al", 5.807, 0.206, 14.621], ["Al", 2.862, 0.206, 14.621], ["Sc", 7.224, 10.897, 15.866], ["Al", 5.794, 3.35, 15.93], ["Al", 2.875, 3.35, 15.93], ["Al", 4.335, 10.731, 16.005], ["Al", 5.811, 6.092, 16.414], ["Al", 2.858, 6.092, 16.414], ["Al", 7.224, 13.591, 16.562], ["Sc", 4.335, 13.577, 16.644], ["Al", 2.869, 8.743, 17.145], ["Al", 5.8, 8.743, 17.145], ["Sc", 4.335, 1.295, 17.258], ["Al", 1.445, 1.327, 17.307], ["Al", 4.335, 4.136, 18.148], ["Al", 5.8, 11.642, 18.182], ["Al", 2.869, 11.642, 18.182], ["Sc", 1.445, 4.112, 18.218], ["Al", 1.445, 6.894, 18.853], ["Sc", 4.335, 6.902, 18.888], ["Al", 5.78, 14.423, 18.937], ["Al", 2.889, 14.423, 18.937], ["Al", 4.335, 9.658, 19.657], ["Sc", 7.224, 9.648, 19.666], ["Al", 2.894, 2.149, 19.702], ["Al", 5.775, 2.149, 19.702], ["Al", 5.773, 4.961, 20.495], ["Al", 2.896, 4.961, 20.495], ["Sc", 4.335, 12.453, 20.506], ["Al", 7.224, 12.452, 20.515], ["Al", 5.779, 7.731, 21.26], ["Al", 2.89, 7.731, 21.26], ["Al", 1.445, 0.224, 21.289], ["Sc", 4.335, 0.223, 21.293], ["Al", 5.776, 10.488, 22.057], ["Al", 2.893, 10.488, 22.057], ["Sc", 1.445, 3.005, 22.063], ["Al", 4.335, 3.001, 22.062], ["Al", 2.889, 13.284, 22.863], ["Al", 5.78, 13.284, 22.863], ["Sc", 4.335, 5.78, 22.85], ["Al", 1.445, 5.779, 22.862], ["Al", 2.891, 1.056, 23.649], ["Al", 5.778, 1.056, 23.649], ["Sc", 7.224, 8.554, 23.641], ["Al", 4.335, 8.555, 23.638], ["Al", 5.78, 3.83, 24.43], ["Al", 2.889, 3.83, 24.43], ["Sc", 4.335, 11.333, 24.425], ["Al", 7.224, 11.332, 24.422]], "upper_crystal": {"fills_the_heights_above_A": 24.831, "vectors_A": [[-5.7793, 0.0, 0.0], [2.8897, -15.0152, 0.0], [-2.8897, 2.7806, 0.7865]], "atoms_A": [["Sc", 7.224, 15.227, 21.292], ["Al", 8.669, 13.28, 22.865], ["Al", 5.779, 13.28, 22.865], ["Al", 7.224, 12.446, 20.506]]}}, "run_times": ["r²SCAN relaxation between two leads, in our DFT code (180 atoms): 153 s on 32 vCPUs (AMD EPYC).", "r²SCAN transmission in our DFT code (256 atoms): 1,989 s on 32 vCPUs (AMD EPYC).", "PBEsol transmission in our DFT code (256 atoms): 4,702 s on 32 vCPUs (Intel Xeon).", "LAK transmission in our DFT code (256 atoms): 14,542 s on 32 vCPUs (AMD EPYC)."]}